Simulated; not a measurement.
{"formula": "AgC3N2H6S", "space_group": "P-1", "property": "point defect", "of": {"defect": "P on N's site", "site": ["N", "2i", 0.2424, 0.6766, 0.6912]}, "method": {"name": "r²SCAN+rVV10 supercell at one k-point, searched from several starting structures in PBEsol, corrected for its size, and set against HSE06's band edges", "program": "VASP 6.6.1, with our DFT code for the band edges and the permittivity, and pydefect 0.10.1 for the correction"}, "notes": ["Charges from +2 to −2 were calculated, in a supercell of 104 atoms whose images lie 9.8 Å apart. There, at one mean-value k-point, away from Γ, VASP relaxed 14 defect structures with PBEsol, and then, with r²SCAN+rVV10, the best at each charge that the defect held. A relaxation stops, often at its first step in the second functional, once it is predicted to gain under 4 meV more in the first or 8 meV in the second, and that gain is counted. One that runs out of steps may have up to 50 meV left. The size correction (after Kumagai and Oba) uses a static permittivity of 3.7 to 5.5 by axis. Of two sites it is on the one that is lowest at a charge of 0, by 0.54 eV in PBEsol. Its other charges were started only there, and on another site its levels may differ.", "An electron that might trap itself beside it wasn't sought. Only the nearest neighbours are listed, so longer bonds may be left out. HSE06 often makes so wide a gap too narrow, by a few tenths of an eV or, in the widest, by over 2 eV, so levels may lie further from one edge or both than is given, and one just inside the true gap may be missed. The edges' error also passes into the formation energies of charged states, and of those with a shallow or localised carrier.", "The remaining notes are on the crystal's structure and ground state.", "r²SCAN+rVV10 puts Cu's and Ag's filled d levels too high, so such a compound's gap is typically 0.6 to 1.1 eV too narrow, and can close."], "caution": "Some of these results are doubtful; see the notes after them.", "structure": {"cell": {"a": 5.909, "b": 6.994, "c": 7.371, "alpha": 73.72, "beta": 70.31, "gamma": 81.85}, "sites": [["Ag", "2i", 0.0287, 0.1491, 0.1051], ["C", "2i", 0.3915, 0.7541, 0.1337], ["C", "2i", 0.4621, 0.0629, 0.4116], ["C", "2i", 0.4997, 0.7169, 0.6337], ["N", "2i", 0.2424, 0.6766, 0.6912], ["N", "2i", 0.3988, 0.2592, 0.9345], ["H", "2i", 0.1904, 0.7002, 0.5679], ["H", "2i", 0.2215, 0.5295, 0.7613], ["H", "2i", 0.2708, 0.0466, 0.4383], ["H", "2i", 0.3956, 0.3421, 0.4953], ["H", "2i", 0.4381, 0.9907, 0.7216], ["H", "2i", 0.4358, 0.3632, 0.242], ["S", "2i", 0.0977, 0.7668, 0.2354]], "relaxed_in": "r²SCAN+rVV10", "starting_structure": "a measured one from the Crystallography Open Database"}, "values": {"host_band_gap_eV": 4.41, "stable_charges": [0], "further_charges_may_be_stable": true, "transition_levels": [], "formation_energy_with_fermi_level_at_valence_band_top_eV": {"0": 2.17}, "formation_energy_with_fermi_level_in_mid_gap_eV": 2.17, "growth_for_these_energies": {"chemical_potentials_from_elements_at_0_K_eV": {"P": -1.48, "N": -0.13}, "in_equilibrium_with": ["the phases into which the crystal would decompose, in its place", "elemental C", "solid C₃H₆N₆", "solid P₃N₉H₁₂ from the Materials Project"]}}, "ground_state": {"method": "r²SCAN+rVV10", "program": "our DFT code", "energy_above_hull_meV_per_atom": 168, "magnetic_order": "none"}, "notes_on_the_results": {"notes": ["Aligned by the mean electrostatic potential, HSE06's valence-band top lies 0.56 eV below r²SCAN+rVV10's, and its conduction-band bottom 0.43 eV above r²SCAN+rVV10's, whose gap is 3.42 eV with the supercell's settings. Unless it is said below, a deep level stays put while those edges move, so its depth changes by that edge's shift.", "At a charge of 0, it has 2 H at 1.40 Å, where N had 2 H at 1.02 Å. At a charge of −1, with one unpaired electron and 46% of the atoms' spin on two Ag, it has 2 H at 1.40 Å, where N had 2 H at 1.02 Å.", "At a charge of −2 it or the atoms near it can rearrange, but the best such structure that was found misses being stable by 0.26 eV where it comes nearest: it has 2 H at 1.42 Å, where N had 2 H at 1.02 Å, and 2 S atoms have moved 0.9 to 1.1 Å off their sites.", "By these energies the crystal can't form from H₂ and N₂ at 1000 K and 1 bar (−0.71 eV for H and −1.03 eV for N), so, of the growths that its competing phases allow, the one that needs the least of those gases is taken, whether or not it is the best. These energies put the crystal 168 meV per atom above its competing phases of other formulas, so it is taken as level with them, which narrows the chemical potentials' range or fixes them.", "At a charge of −1, but for the move of the conduction-band bottom to HSE06's, electrons are bound hardly more deeply than in the perfect crystal, if at all, and may lie on the host. So that charge isn't counted. Whether a charge more negative than 0 is stable isn't known, since that turns on an energy that this method can't give.", "These numbers aren't settled, and are only for information. With the Fermi level at the valence-band top, the formation energy came out at 6.45 eV at a charge of −1 and 11.12 eV at −2. Counted from the valence-band top, the runs put the level (0/−1) at 4.28 eV.", "No growth is in equilibrium with so unstable a crystal. Its own atoms' chemical potentials are on average 0.17 eV higher than those that are used, and one element's may be many times that, which would shift the formation energies, but not the levels.", "The remaining notes are on the crystal's structure and ground state.", "Its volume ends 6% smaller than in the measured structure from which it began. The calculation leaves out thermal and zero-point expansion."], "on_the_method": {"known_error": "This sort of defect wasn't checked systematically, but donors' levels deeper than 0.1 eV were 0.4 eV from measured ones on average, and anion vacancies' 0.6 eV; formation energies were 0.5 eV off for Schottky and Frenkel pairs, nearly all in halides, and a like calculation of neutral oxygen vacancies was 0.8 eV off."}}, "run_times": {"this_property": ["Our DFT code, r²SCAN single point (26 atoms, 36 k-points): 14 s on 4 vCPUs (AMD EPYC).", "Our DFT code, r²SCAN single point (26 atoms, 175 k-points): 17 s on 16 vCPUs (AMD EPYC).", "Our DFT code, r²SCAN single point with band energies, 2 runs (26 atoms, 36 k-points): 8 s (bands at 156 k-points) and 10 s (bands at 59 k-points) on 16 vCPUs (AMD EPYC).", "Our DFT code, HSE06 single point with band energies (26 atoms, 24 k-points, bands at 2 k-points): 87 s on 16 vCPUs (AMD EPYC).", "Our DFT code, r²SCAN single point with band energies (26 atoms, 75 k-points, bands at 4 k-points): 8 s on 16 vCPUs (AMD EPYC).", "Our DFT code, r²SCAN DFPT Γ-point phonons, permittivity and Born charges with their ground state (26 atoms, 36 k-points, further k-points of its own for the field's response): 53 s on 16 vCPUs (AMD EPYC).", "pydefect, finite-size charge corrections, 14 runs: 2 to 3 s each on 4 vCPUs, summing to 31 s.", "Its runs, timed or not, include those on the perfect crystal, and any on an element, but not those behind its hull of competing phases."]}}